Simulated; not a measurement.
{"formula": "NiPt", "space_group": "Cmcm", "property": "Bader charges", "method": {"name": "r²SCAN, with Bader's analysis of the density", "program": "our DFT code", "known_error": "In our tests on over 100 crystals, our DFT code's and VASP's mean charges of an element differed by 0.01 e in the median, and by about 0.3 e at most, in perchlorates, where our DFT code's match a calculation with all the electrons."}, "notes": ["A Bader charge is not an oxidation state: in a salt it's usually smaller, and in an alloy it also counts how the atoms share the space.", "Our own script averages the atoms' charges, and gives any maximum of the density on a bond between two like atoms of a non-metal or metalloid to those atoms.", "Electrons between the atoms, as in an electride, count as an atom's unless the density has a maximum there.", "The values leave out spin–orbit coupling.", "The remaining notes are on the crystal's structure and ground state.", "r²SCAN can give a metal moments that are too large, or that the real one lacks, and can choose the wrong order."], "caution": "The crystal's structure or ground state is in some doubt; see the notes after the results.", "values": {"mean_charges_e": {"Ni": 0.4, "Pt": -0.4}, "mean_basin_volumes_Å3": {"Ni": 10.0, "Pt": 16.6}}, "structure": {"cell": {"a": 2.691, "b": 9.783, "c": 4.042}, "sites": [["Ni", "4c", 0, 0.0722, 0.25], ["Pt", "4c", 0, 0.3323, 0.25]], "relaxed_in": "r²SCAN", "starting_structure": "a calculated one from the Alexandria database"}, "ground_state": {"method": "r²SCAN", "program": "our DFT code", "energy_above_hull_meV_per_atom": 93, "magnetic_order": "ferromagnetic"}, "notes_on_the_results": {"notes": ["The remaining notes are on the crystal's structure and ground state.", "The crystal lies 93 meV per atom above another structure of this formula, one from the Materials Project in space group P4/mmm."]}, "run_times": {"this_property": ["Our DFT code, r²SCAN single point with Bader charges (4 atoms, 4,160 k-points, spin-polarised): 93 s on 16 vCPUs (AMD EPYC)."]}}